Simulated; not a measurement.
{"formula": "K2SO4", "space_group": "Pnma", "property": "the optical frequencies, with the atoms that move in each", "method": {"name": "lattice dynamics at Γ, starting from the crystal as relaxed in r²SCANh", "program": "our DFT code", "run_in": "r²SCANh", "as_run": ["Our DFT code calculated the vibrations at Γ by perturbation theory in r²SCANh, for the relaxed crystal. The force constants come from a coarser k-mesh than usual, and are corrected by the change that r²SCAN shows between the two."], "in_general": "The harmonic frequencies at the zone centre of the primitive cell are calculated in the ground state's own method and magnetic order, for a metal or an insulator. They leave out the longitudinal shift, anharmonicity and the rest of the zone, so they can't show that a crystal is stable. Against 15 or more crystals' measurements, r²SCAN's and HSE06's highest frequency was typically 2 or 3% off, more if soft. Our DFT code gives the force constants, or VASP the forces on displaced atoms, from which our own scripts take them. The scripts impose the crystal's symmetry and the acoustic sum rule, and find the modes."}, "notes": ["Our DFT code calculated the vibrations at Γ by perturbation theory in r²SCANh, for the relaxed crystal. The force constants come from a coarser k-mesh than usual, and are corrected by the change that r²SCAN shows between the two."], "structure": {"cell": {"a": 7.445, "b": 5.733, "c": 10.022}, "sites": [["K", "4c", 0.0113, 0.25, 0.2018], ["K", "4c", 0.3291, 0.25, 0.9107], ["S", "4c", 0.2674, 0.25, 0.5799], ["O", "4c", 0.2015, 0.25, 0.4403], ["O", "4c", 0.4649, 0.25, 0.5832], ["O", "8d", 0.1981, 0.0395, 0.648]], "relaxed_in": "r²SCANh", "starting_structure": "a measured one from the Crystallography Open Database"}, "values": {"lowest_optical_vibration_at_Γ_in_cm⁻¹": 45, "highest_vibration_at_Γ_without_the_longitudinal_shift_in_cm⁻¹": 1186}, "notes_on_the_results": {"notes": ["Optical vibrations at Γ in cm⁻¹, each with the element that has the largest share of its kinetic energy: 45 (65% O), 50 (55% O), 70 (42% K), 73 (50% O), 76 (49% O), 84 (85% O), 88 (48% O), 91 (53% K), 92 (79% O), 96 (40% O), 102 (74% K), 102 (55% O), 102 (71% K), 105 (83% O), 107 (87% O), 109 (57% K), 110 (90% K), 112 (79% K), 113 (51% K), 117 (42% O), 119 (68% O), 121 (55% O), 122 (60% K), 125 (55% K), 126 (59% K), 128 (58% K), 131 (53% O), 134 (66% K), 135 (79% K), 140 (81% O), 141 (62% K), 142 (59% K), 145 (48% O), 146 (41% O), 147 (55% O), 151 (50% K), 156 (44% K), 160 (66% K), 161 (64% K), 162 (73% K), 169 (63% K), 173 (77% K), 177 (56% K), 187 (87% K), 187 (80% K), 447 (100% O), 449 (100% O), 451 (100% O), 451 (100% O), 453 (100% O), 456 (100% O), 457 (100% O), 458 (100% O), 613 (77% O), 616 (78% O), 617 (76% O), 617 (76% O), 619 (77% O), 619 (79% O), 620 (77% O), 622 (78% O), 624 (77% O), 625 (80% O), 628 (79% O), 635 (80% O), 1001 (100% O), 1001 (100% O), 1002 (100% O), 1002 (100% O), 1111 (55% O), 1122 (55% O), 1123 (55% O), 1124 (55% O), 1125 (55% O), 1128 (55% O), 1129 (55% O), 1142 (56% O), 1164 (56% O), 1165 (55% O), 1186 (55% O), 1186 (54% O). In a polar crystal these are the transverse frequencies.", "Each element's frequency in cm⁻¹, if one of its atoms moved in every primitive cell, all in step, with the other atoms held, as a root mean square over sites and directions: K 132, S 822 and O 615. The root mean square of all the frequencies at Γ, with the three acoustic ones as zero, is 564 cm⁻¹."]}, "run_times": {"this_calculation": ["Our DFT code, r²SCANh DFPT Γ-point phonons with their ground state (28 atoms, 12 k-points): 18 min on 32 vCPUs (AMD EPYC).", "Our DFT code, r²SCAN DFPT Γ-point phonons with their ground state, 2 runs (28 atoms): 2.7 min (12 k-points) and 3.9 min (24 k-points) on 16 vCPUs (AMD EPYC).", "Together these used 11 vCPU-hours."]}}